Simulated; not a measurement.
{"formula": "NiCoSe4", "space_group": "P2/m", "property": "Bader charges", "method": {"name": "r²SCAN+rVV10, with Bader's analysis of the density", "program": "our DFT code", "known_error": "In our tests on over 100 crystals, our DFT code's and VASP's mean charges of an element differed by 0.01 e in the median, and by about 0.3 e at most, in perchlorates, where our DFT code's match a calculation with all the electrons."}, "notes": ["A Bader charge is not an oxidation state: in a salt it's usually smaller, and in an alloy it also counts how the atoms share the space.", "Our own script averages the atoms' charges, and gives any maximum of the density on a bond between two like atoms of a non-metal or metalloid to those atoms.", "Electrons between the atoms, as in an electride, count as an atom's unless the density has a maximum there."], "structure": {"cell": {"a": 4.989, "b": 3.527, "c": 6.094, "beta": 91.57}, "sites": [["Ni", "1a", 0, 0, 0], ["Co", "1f", 0, 0.5, 0.5], ["Se", "2m", 0.2474, 0, 0.3461], ["Se", "2n", 0.2384, 0.5, 0.837]], "relaxed_in": "r²SCAN+rVV10", "starting_structure": "a calculated one from the Alexandria database"}, "values": {"mean_charges_e": {"Ni": 0.47, "Co": 0.54, "Se": -0.25}, "mean_basin_volumes_Å3": {"Ni": 10.5, "Co": 10.2, "Se": 21.6}}, "ground_state": {"method": "r²SCAN+rVV10", "program": "our DFT code", "energy_above_hull_meV_per_atom": 10, "magnetic_order": "none"}, "run_times": {"this_property": ["Our DFT code, r²SCAN+rVV10 single point with Bader charges (6 atoms, 800 k-points): 16 s on 16 vCPUs (AMD EPYC)."]}}